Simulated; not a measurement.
{"formula": "Na4Ga3Si3O12Cl", "space_group": "P-43n", "property": "spin–orbit splittings at the band edges", "method": {"name": "r²SCAN with spin–orbit coupling", "program": "dft", "known_error": "In our tests on 11 semiconductors with no atom heavier than tellurium, r²SCAN's split-off energies were typically 5% under the measured ones (in Carrier and Wei, arXiv:cond-mat/0403409), while its gaps are usually too narrow, and its spin splittings have had only one test against measurement (Sakano et al., arXiv:1205.3005)."}, "notes": ["The bands, and so the gap, were made self-consistent with spin–orbit coupling, with no atom moved.", "The remaining notes are on the crystal's structure and ground state.", "The gap in r²SCAN is typically 20 to 30% too narrow, by our tests."], "values": {"r²SCAN_gap_without_the_coupling_eV": 4.87, "r²SCAN_gap_with_the_coupling_eV": 4.87, "valence_top_at": "Γ", "conduction_bottom_at": "Γ", "valence_spin_splitting_meV": 0, "conduction_spin_splitting_meV": 0, "conduction_spin_splitting_coefficient_α_eV_Å": "under 0.05"}, "structure": {"cell": {"a": 8.942}, "sites": [["Na", "8e", 0.1731, 0.1731, 0.1731], ["Ga", "6c", 0.25, 0.5, 0], ["Si", "6d", 0.25, 0, 0.5], ["O", "24i", 0.0738, 0.3663, 0.6507], ["Cl", "2a", 0, 0, 0]], "relaxed_in": "r²SCAN", "starting_structure": "a calculated one from the Materials Project"}, "ground_state": {"method": "r²SCAN", "program": "dft", "energy_above_hull_meV_per_atom": 0, "magnetic_order": "none"}, "notes_on_the_results": {"notes": ["Without the coupling, the valence edge at Γ is a threefold level. With it, the second pair of levels there lies under 1 meV lower than the first, and the third 3.7 meV lower. The closest fit to one threefold level has a split-off energy of 3.7 meV. That doesn't count as a value, since without the coupling another level lies only 57 meV beyond it, and may be among those pairs.", "Without the coupling, the conduction edge isn't a threefold level that lies clear of the other bands, so it gets no split-off energy.", "Spins at the valence edge: the band's two branches lie within 1 meV of each other. At Γ the level is fourfold, or nearly, so no one linear coefficient describes it.", "Spins at the conduction edge: the band's two branches lie within 1 meV of each other. Near Γ they have no splitting that is linear in k, or one with a coefficient under 0.05 eV Å."]}, "run_times": {"this_property": ["r²SCAN+SOC single point with band energies (46 atoms, 3×3×3 k-mesh, with a search for the band edges over many further k-points): 2.3 min on 16 vCPUs (AMD EPYC)."]}}